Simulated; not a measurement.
{"step": "AlH3Br* → AlH3* + Br*", "face": "Mo(110)", "about": "Part of a network of reactions for the thermal atomic layer deposition of Mo on itself. The slab was cut from the crystal at rev-vdW-DF2's lattice (a = 3.149 Å), and is 6.7 Å thick, with its lowest 50% of atoms held. In rev-vdW-DF2's tests of this slab with Cl, CO and an adatom, a finer k-mesh than the energies' moved an energy of adsorption by up to 0.03 eV (1.5%), a wider cell (where the site was the same) by 0.02 eV (0.8%), and more held layers by 0.02 eV (0.9%), where the percentages are of those energies' mean size. ", "method": "Plane-wave PAW DFT in our DFT code. rev-vdW-DF2 made the structures and vibrations, from starts that learned potentials proposed, and r²SCAN+rVV10, optB88-vdW and RPBE are single points on those structures. optB88-vdW is close kin to rev-vdW-DF2, so their agreement shows little, and RPBE has no dispersion, so it binds large fragments too weakly. A star marks what is adsorbed. Each fragment is alone in its cell on a clean face, where a film that grows is crowded and rough. Energies are electronic, with no zero-point energy unless they say so. The slab is Mo64, with its lowest 32 atoms held, in a cell of 1.12 nm² by 22.5 Å, with a dipole correction. Its k-mesh is 2×2 shifted for structures and 3×3 for energies, which are extrapolated from a Gaussian smearing of 0.2 eV. Each energy had a search for lower electronic states. rev-vdW-DF2's also tested for a magnet, and the other methods have spin only where it found one. Wavenumbers are with the slab held still, so by the reduced mass the stretch of a bond to one of its atoms is too low, by up to about half where that atom is much the lighter. Reactants and products are each at their lowest found, and apart, from runs that aren't among those timed here. Atoms count as bonded within 1.22 times the sum of their covalent radii plus 0.1 Å, and hollows of different stacking aren't told apart.", "search": "The learned potential PET-MAD began 36 scans and 80 guesses with the bonds half made, and refined the lowest, which it also tried at 24 other places. Another learned potential climbed from 32 copies of the lowest tops. DFT tried 2 of the lowest paths, and a lower one may exist. Moves between sites and conformers are taken to be faster than the step. One calculator jumped between all these structures, which is the likely cause of any warning on its trajectory's energy.", "known_errors": ["Against 15 barriers of small molecules on Ru, Rh, Ir and NiAl, derived from measurements (three are those of functionals that match molecular beams, one of them RPBE), the mean absolute error was 0.41 eV (46% of the mean size) in rev-vdW-DF2, 0.50 (55%) in r²SCAN+rVV10, 0.35 (39%) in optB88-vdW and 0.16 (18%) in RPBE. On average rev-vdW-DF2 put the 7 from the gas 0.56 eV (77%) too low, the 5 splittings on the surface 0.29 eV (31%) too low and the 3 recombinations 0.28 eV (22%) too high. In rev-vdW-DF2, 29 differences between them of over 0.2 eV (0.87 on average) were 58% off, and 86% had the right sign. So rev-vdW-DF2 missed our pass mark (0.2 eV and 25%, with differences under 50% off and 85% right in sign). RPBE met it. Trends between faces are barely tested. No measured case had a halogen, a precursor or a large ligand, or was on Mo or a silicide.", "In all 26 whole reactions that were checked against tabulated enthalpies (of metal halides, carbonyls and RuO₄), all four methods put the way from the gaseous precursor to the film too far uphill, by a mean 1.6 to 1.9 eV a molecule (47% to 57% of the mean size). Their spread doesn't show this error, and how it's shared among the steps is unknown.", "A random 162 steps were searched again on PET-MAD alone, about three times as hard and from another seed. In rev-vdW-DF2 its top was over 0.1 eV lower (about 14% of a typical barrier) in 24, and that much higher in 11. Only 10 of the lower ones were converged saddles that lead to the products, and those were at most 0.5 eV lower.", "As a test of the program alone, VASP made r²SCAN+rVV10 single points on the same structures for 1099 steps of smaller fragments without spin. Its barriers differed from our DFT code's by a mean 0.004 eV (0.6% of their mean size), and by at most 0.03."], "outcome": "On the lowest proposed path DFT found no saddle, and its start relaxed straight to the products. The top is no stationary point: DFT relaxed it with its reacting coordinates held where PET-MAD's path was highest, and with springs on any other bond within the adsorbate that was about to part.", "top_above_the_reactants_eV": {"rev-vdW-DF2": 0.13, "r²SCAN+rVV10": 0.14, "optB88-vdW": 0.12, "RPBE": 0.12, "range": "0.02 eV, 16% of their mean size (0.02 eV without RPBE)"}, "reaction_energy_eV": {"rev-vdW-DF2": -0.3, "r²SCAN+rVV10": -0.27, "optB88-vdW": -0.36, "RPBE": -0.36, "range": "0.09 eV, 28% of their mean size (0.09 eV without RPBE)", "signs": "agree"}, "rates": {"about": "By transition-state theory, at kT/h over the highest in free energy of the top and the two sides, with no tunnelling, diffusion or count of equivalent paths. Where two fragments meet, a constant is per site, and is to be multiplied by both coverages. The adsorbate's atoms vibrate harmonically on a rigid slab, with imaginary modes and those under 50 cm⁻¹ raised to that, which understates the entropy of what is loosely bound.", "°C": [200, 300, 400], "forward": {"rev-vdW-DF2_zero_point_change_to_the_top_eV": -0.02, "rev-vdW-DF2_prefactor_over_the_top_at_300_°C_per_s": "6.8e+12", "log10_rate_constant_per_s": {"rev-vdW-DF2": [11.6, 11.9, 12.0], "r²SCAN+rVV10": [11.5, 11.8, 12.0], "optB88-vdW": [11.7, 11.9, 12.1], "RPBE": [11.8, 12.0, 12.1], "range": [0.3, 0.2, 0.1], "range_without_RPBE": [0.2, 0.1, 0.1]}}, "backward": {"rev-vdW-DF2_zero_point_change_to_the_top_eV": -0.04, "rev-vdW-DF2_prefactor_over_the_top_at_300_°C_per_s": "9.3e+12", "log10_rate_constant_per_s": {"rev-vdW-DF2": [8.8, 9.5, 10.1], "r²SCAN+rVV10": [9.0, 9.7, 10.2], "optB88-vdW": [8.3, 9.1, 9.7], "RPBE": [8.4, 9.2, 9.8], "range": [0.7, 0.6, 0.5], "range_without_RPBE": [0.7, 0.6, 0.5]}}}, "in_rev-vdW-DF2": {"apart": {"AlH3Br*": "Al to 3 Mo; Br to 3 Mo; H to 3 Mo; H to 1 Mo", "AlH3*": "Al to 3 Mo; H to 1 Mo (×2)", "Br*": "Br to 3 Mo"}, "along_the_path": {"top": {"eV_against_the_top_on_the_structures_mesh": 0.0, "parting_Al1–Br2_Å": 2.84, "bonded": "Al to 3 Mo; Br to 3 Mo; H to 1 Mo; H to 2 Mo"}, "after": {"eV_against_the_top_on_the_structures_mesh": -0.58, "parting_Al1–Br2_Å": 3.56, "bonded": "Al to 4 Mo; Br to 3 Mo; H to 3 Mo (×2)"}}, "at_the_top": {"bonds_to_the_slab_Å": {"Al1–Mo(s)": [2.58, 2.77, 2.79], "Br2–Mo(s)": [2.67, 2.71, 3.13], "H3–Mo(s)": [1.85], "H4–Mo(s)": [1.95, 1.99]}, "own_bonds_Å": {"Al1–Br2": 2.84, "Al1–H3": 1.89, "Al1–H4": 1.9, "Al1–H5": 1.58}, "bader_charge_e": -0.69, "bader_charges_e": {"Al1": 1.75, "Br2": -0.56, "H3": -0.59, "H4": -0.61, "H5": -0.68}, "work_function_eV": {"clean": 4.84, "with_it": 4.8}, "d_band_centre_of_the_bonded_atoms_when_clean_eV": -0.21, "largest_move_of_a_slab_atom_Å": 0.09, "wavenumbers_cm-1": "77i 45 91 113 150 163 285 457 504 680 704 928 1132 1432 1902", "structure_Å": "Al1 0.00 0.00 2.12; Br2 2.75 0.71 2.30; H3 0.45 -1.76 1.57; H4 -0.02 1.75 1.37; H5 0.00 0.12 3.69; Mo(s) -1.42 1.24 0.06; Mo(s) -0.50 -1.40 0.02; Mo(s) 1.33 1.27 0.05; Mo(s) 2.29 -1.41 0.03; Mo(s) 4.10 1.17 0.04"}}, "notes": ["Past the top further bonds part, to give AlH* + Br* + 2 H*, so the path doesn't end at the equation's products, and any backward rate follows only from detailed balance."], "doubts": ["Some of these results are doubtful; see the notes after them."], "notes_on_the_results": {"doubts": ["AlH3Br* is 0.43 eV higher in rev-vdW-DF2 in the lowest pose found with no bond past the usual limit."]}, "run_times": ["a search for a fragment's poses with the learned potential PET-MAD (69 atoms): 158 s on 16 vCPUs (Intel Xeon).", "a search for a step's saddles with the learned potential PET-MAD (69 atoms): 1,191 s on 16 vCPUs (AMD EPYC).", "rev-vdW-DF2 search for a saddle and its ends in our DFT code, with the learned potential PET-MAD choosing the steps, 2 runs (69 atoms): 644 to 2,474 s each on 16 vCPUs (AMD EPYC, Intel Xeon).", "rev-vdW-DF2 relaxation of a slab in our DFT code (64 atoms): 29 s on 16 vCPUs (AMD EPYC).", "rev-vdW-DF2 single point on a slab in our DFT code, with a search for lower electronic states, 3 runs (64 to 69 atoms): 19 to 458 s each on 16 vCPUs (AMD EPYC, Intel Xeon).", "r²SCAN+rVV10 single point on a slab in our DFT code, with a search for lower electronic states, 2 runs (64 to 69 atoms): 123 to 283 s each on 16 vCPUs (AMD EPYC, Intel Xeon).", "optB88-vdW single point on a slab in our DFT code, with a search for lower electronic states, 2 runs (64 to 69 atoms): 37 to 46 s each on 16 vCPUs (AMD EPYC).", "RPBE single point on a slab in our DFT code, with a search for lower electronic states, 2 runs (64 to 69 atoms): 32 to 58 s each on 16 vCPUs (AMD EPYC, Intel Xeon).", "searches for saddles and their ends with a learned potential, and not DFT (69 atoms): 30 s on one shared H100.", "rev-vdW-DF2 force constants of an adsorbate by finite differences in our DFT code (69 atoms): 565 s on 16 vCPUs (AMD EPYC)."]}